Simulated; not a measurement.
{"formula": "Mg3Cu2Ga", "space_group": "Fd-3m", "property": "electric field gradients and quadrupole couplings", "method": {"name": "r²SCAN", "program": "dft", "known_error": "In our tests on 74 crystals, 83 quadrupole couplings of various elements lay typically 10% from the measured ones, and within 25% four times in five, though small ones can be far off."}, "notes": ["The gradients are for atoms at rest. Vzz is the tensor's principal value of largest size. A coupling is the size of eQVzz/h, for the isotope's tabulated quadrupole moment Q (Stone, IAEA, INDC(NDS)-0833, 2021)."], "caution": "Some of these results are doubtful; see the notes after them.", "structure": {"origin_choice": 2, "cell": {"a": 11.64}, "sites": [["Mg", "48f", 0.4276, 0.125, 0.125], ["Cu", "32e", 0.207, 0.207, 0.207], ["Ga", "16c", 0, 0, 0]], "relaxed_in": "r²SCAN", "starting_structure": "a guess, made by putting other elements into another crystal's structure, and relaxing or resizing it with learned potentials"}, "values": {"sites": {"Mg": {"Vzz_1e21_V_per_m2": -1.07, "asymmetry": 0.28, "isotope": "25Mg", "quadrupole_coupling_size_MHz": 5.16, "highest_NQR_line_MHz": 1.52}, "Cu": {"Vzz_1e21_V_per_m2": -0.66, "asymmetry": 0.0, "Vzz_axis": "along ⟨111⟩", "isotope": "63Cu", "quadrupole_coupling_size_MHz": 3.54, "highest_NQR_line_MHz": 1.77}, "Ga": {"Vzz_1e21_V_per_m2": -7.74, "asymmetry": 0.0, "isotope": "69Ga", "quadrupole_coupling_size_MHz": 32.0, "highest_NQR_line_MHz": 16.0}}}, "ground_state": {"method": "r²SCAN", "program": "dft", "energy_above_hull_meV_per_atom": 0, "magnetic_order": "none"}, "notes_on_the_results": {"notes": ["Among the atoms of Cu, Vzz lies along 4 different directions.", "By Löwdin's projections, Cu's d orbitals hold 9.78 electrons, and dxy + dx²−y² − (dxz + dyz)/2 − dz² is −0.03, with z along the axis of Vzz. These counts move charge from anions to cations, so they compare only between sites with like neighbours, and to about 0.03 electron. A positive imbalance makes Vzz more positive, but uneven p orbitals, which aren't counted, often outweigh it.", "At Mg and Ga, a coarser mesh of k-points may change the gradient by up to a quarter, or by 0.04 × 10²¹ V/m² where it is small."]}, "run_times": {"this_property": ["r²SCAN single point with electric field gradients (24 atoms, 8×8×8 k-mesh): 11 s on 16 vCPUs (AMD EPYC).", "r²SCAN single point with electric field gradients (24 atoms, 6×6×6 k-mesh): 39 s on 4 vCPUs (Intel Xeon).", "r²SCAN single point (24 atoms, 6×6×6 k-mesh): 54 s on 4 vCPUs (Intel Xeon).", "Together these used 9.1 vCPU-minutes."]}}